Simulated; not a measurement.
{"material": "Pbca HfO₂(001) on Pnma NiSi(001)", "what": "A dielectric film's permittivity, and the inverse capacitance of its ideal interface, calculated in r²SCAN+rVV10", "check_against_measurements": "The interface capacitance from this method failed its check against measurements, so it is only an ideal, abrupt interface's and shouldn't be taken for a real device's. On six measured capacitors it did worse than guessing, being about 60 m²/F too low for two of amorphous Al₂O₃, for which sapphire stood in, and from 7 too low to 9 too high for the others. The permittivities were far better than guessing, but also missed the bars that were set beforehand: the static one through a few crystals with soft modes, and the electronic one narrowly.", "cell": {"method": "Both lattices are from r²SCAN+rVV10 in VASP, and the electrode is strained to fit the film. This is the pair's smallest fit, whose faces needn't be those that would grow. The learned potential PET-MAD, with D3's dispersion, relaxed 32 placings and chose the endings and how the two lie. r²SCAN+rVV10 in our DFT code then relaxed the stack to 0.01 eV/Å, within any symmetry that it nearly had, and with the electrode's last 3 Å held where that potential left it. The DFT runs have no spin. It wasn't searched for unstable modes, and nothing tests whether the two would react.", "film": {"bulk_lattice_lengths_A": [5.037, 9.968, 5.214], "atoms": 108, "thickness_between_outer_atoms_A": 23.0, "plane_at_the_interface_before_relaxing": "2 O"}, "electrode": {"bulk_lattice_lengths_A": [5.109, 3.329, 5.567], "atoms": 60, "thickness_between_outer_atoms_A": 12.8, "plane_at_the_interface_before_relaxing": "3 Si", "strain_in_the_plane": "−0.2% and −1.4%"}, "shortest_distance_across": "1.70 Å, from the electrode's Si to the film's O"}, "definitions": "The permittivity is along the film's normal. For a film of thickness t, 1/C per area is t/(ε ε₀) plus this one interface's inverse capacitance, and a capacitor's other interface adds its own. t counts from where the film would begin if all its atoms had the density of its middle, and each Å by which that plane is moved into the film adds 11.29/ε m²/F. A negative value only means that the film acts thinner than t. The added oxide thickness is the same quantity in Å of SiO₂. The electrode's imperfect screening is included. A small part of that, the Fermi level's rise within its bands, was worked out from its levels outside the program. Here t counts from 1.11 Å above the electrode's highest atom. Our DFT code's own output counts t from the input's dielectric_boundary, midway between the two sides, and lacks that small part, so it prints another value.", "with_relaxed_ions": {"method": "r²SCAN+rVV10, on 5×3 k-points with 0.15 eV of Gaussian smearing. A charged sheet over the film draws in 3×10¹² electrons per cm², and the values come from a straight line through the potential's change in the film. The ions relax in its field, at 0 K, with the film free along its normal and in shear but clamped in its plane. Constant forces cancel those that the first relaxation left.", "program": "Our DFT code (PAW, 500 eV)", "known_error": "The permittivity was a median of 4% from measurements at room temperature, on 39 crystals, but four of the five measured above 30 came out 18 to 110% too high. The inverse capacitance failed its check, and in trials on about 40 stacks a thicker film, a tighter relaxation or an electrode's finer k-mesh moved it by up to 0.8 m²/F, but for one that then fell into another structure.", "errors_from_the_lines_bend_and_any_leak_alone": {"permittivity": 0.1, "inverse_capacitance_m2_per_F": 0.04}, "static_permittivity": 19.1, "inverse_interface_capacitance_m2_per_F": -0.1, "added_oxide_thickness_A": 0.0}, "with_frozen_ions": {"method": "r²SCAN+rVV10, on 5×3 k-points with 0.15 eV of Gaussian smearing. A charged sheet over the film draws in 3×10¹² electrons per cm², and the values come from a straight line through the potential's change in the film. The ions are frozen.", "program": "Our DFT code (PAW, 500 eV)", "known_error": "The permittivity was 5% too high on average, against 36 measured crystals. This inverse capacitance wasn't compared with measurements. A k-mesh twice as fine moved it by up to 0.3 m²/F on ten electrodes. VASP repeated it within 0.5 on five of the six stacks that had a value in both codes.", "errors_from_the_lines_bend_and_any_leak_alone": {"permittivity": 0.009, "inverse_capacitance_m2_per_F": 0.05}, "electronic_permittivity": 4.78, "inverse_interface_capacitance_m2_per_F": -0.4, "added_oxide_thickness_A": -0.1}, "bulk_crystal": {"method": "The dielectric response of the film's bulk crystal in r²SCAN+rVV10, along the film's normal, at 0 K and in a fixed cell", "program": "our DFT code", "known_error": "Against measurements, the electronic value was 5% too high on average (41 crystals). The static one was a median of 5% off (43), but up to 60% too high where a mode is soft, and over three times too high in rutile.", "pressure_at_this_lattice_GPa": 1.1, "static_permittivity": 18.9, "electronic_permittivity": 4.77}, "structure": {"about": "As relaxed above. The first 108 atoms are the film's.", "cell_in_the_plane_A": [[5.037, 0.0], [0.0, 9.968]], "symbols": "O O O O Hf Hf Hf Hf O O O O O O O O Hf Hf Hf Hf O O O O O O O O Hf Hf Hf Hf O O O O O O O O Hf Hf Hf Hf O O O O O O O O Hf Hf Hf Hf O O O O O O O O Hf Hf Hf Hf O O O O O O O O Hf Hf Hf Hf O O O O O O O O Hf Hf Hf Hf O O O O O O O O Hf Hf Hf Hf O O O O Si Ni Ni Si Si Ni Ni Si Si Ni Ni Si Si Ni Ni Si Si Ni Ni Si Si Ni Ni Si Si Ni Ni Si Si Ni Ni Si Si Ni Ni Si Si Ni Ni Si Si Ni Ni Si Si Ni Ni Si Si Ni Ni Si Si Ni Ni Si Si Ni Ni Si", "positions_A": "2.64 4.99 43.20; 4.88 9.97 43.20; 2.17 7.82 42.91; 0.31 2.84 42.91; 3.77 3.78 42.17; 3.75 8.77 42.17; 1.54 6.21 42.00; 0.94 1.22 42.00; 2.88 2.09 41.59; 4.63 7.08 41.59; 2.59 4.79 40.70; 4.93 9.77 40.70; 0.08 4.81 40.86; 2.40 9.79 40.86; 0.40 2.20 40.23; 2.07 7.18 40.23; 3.86 6.13 39.72; 3.66 1.15 39.72; 1.27 3.85 39.35; 1.21 8.83 39.35; 4.43 7.87 38.85; 3.09 2.89 38.85; 0.04 5.21 38.30; 2.44 0.23 38.30; 2.57 5.26 38.12; 4.95 0.27 38.12; 1.86 7.89 37.56; 0.62 2.90 37.56; 3.78 3.84 37.08; 3.73 8.82 37.08; 1.25 6.14 36.72; 1.23 1.16 36.72; 3.14 2.09 36.26; 4.38 7.08 36.26; 2.50 4.75 35.64; -0.02 9.73 35.64; 5.01 4.76 35.55; 2.50 9.74 35.55; 0.62 2.09 34.94; 1.86 7.08 34.94; 3.74 6.13 34.48; 3.77 1.15 34.48; 1.27 3.84 34.11; 1.21 8.82 34.11; 4.36 7.88 33.64; 3.15 2.90 33.64; 0.00 5.22 33.05; 2.48 0.23 33.05; 2.52 5.22 32.92; 5.00 0.24 32.92; 1.84 7.88 32.33; 0.64 2.90 32.33; 3.78 3.83 31.86; 3.73 8.82 31.86; 1.22 6.13 31.49; 1.26 1.15 31.49; 3.16 2.09 31.03; 4.36 7.07 31.03; 2.48 4.75 30.43; -0.01 9.73 30.43; 5.00 4.75 30.31; 2.51 9.74 30.31; 0.64 2.09 29.71; 1.84 7.07 29.72; 3.73 6.13 29.25; 3.79 1.15 29.25; 1.26 3.83 28.88; 1.22 8.82 28.88; 4.37 7.88 28.42; 3.15 2.89 28.41; -0.02 5.21 27.81; 2.49 0.23 27.81; 2.51 5.22 27.71; 5.01 0.24 27.71; 1.85 7.88 27.10; 0.63 2.90 27.10; 3.77 3.83 26.63; 3.75 8.81 26.64; 1.21 6.13 26.27; 1.27 1.15 26.27; 3.16 2.08 25.79; 4.36 7.06 25.81; 2.45 4.71 25.23; 0.02 9.71 25.23; 4.97 4.75 25.03; 2.54 9.74 25.06; 0.63 2.08 24.50; 1.87 7.07 24.52; 3.71 6.14 24.02; 3.80 1.16 24.01; 1.23 3.82 23.63; 1.26 8.82 23.66; 4.50 7.79 23.13; 3.07 2.84 23.11; 4.97 5.21 22.49; 2.52 0.25 22.52; 2.45 5.19 22.59; 0.02 0.20 22.60; 2.02 7.85 21.92; 0.47 2.86 21.85; 3.70 3.90 21.36; 3.85 8.86 21.34; 1.14 6.27 21.16; 1.24 1.15 21.12; 2.79 2.31 20.42; 4.69 7.32 20.40; 2.58 5.28 20.18; 4.87 0.23 20.15; 0.63 2.29 6.00; 2.10 0.63 6.45; 4.66 0.63 7.11; 3.13 2.29 7.60; 1.30 0.63 8.61; 4.76 2.29 9.20; 2.25 2.29 9.86; 3.83 0.63 10.45; 0.60 2.29 11.40; 2.17 0.62 11.97; 4.68 0.61 12.66; 3.10 2.29 13.25; 1.30 0.61 14.18; 4.76 2.28 14.77; 2.23 2.27 15.40; 3.83 0.62 16.05; 0.51 2.29 17.00; 2.14 0.84 17.52; 4.60 0.57 18.22; 3.25 2.36 18.76; 0.63 5.61 6.00; 2.10 3.95 6.45; 4.66 3.95 7.11; 3.13 5.61 7.60; 1.30 3.95 8.61; 4.76 5.61 9.20; 2.26 5.61 9.86; 3.83 3.95 10.46; 0.60 5.62 11.39; 2.17 3.97 11.99; 4.69 3.97 12.67; 3.12 5.62 13.29; 1.30 3.97 14.21; 4.77 5.68 14.84; 2.24 5.61 15.48; 3.85 3.96 16.04; 0.66 5.61 17.16; 2.15 3.79 17.43; 4.68 3.97 18.29; 3.07 5.49 18.57; 0.63 8.93 6.00; 2.10 7.27 6.45; 4.66 7.27 7.11; 3.13 8.93 7.60; 1.30 7.27 8.61; 4.76 8.93 9.19; 2.26 8.93 9.86; 3.83 7.27 10.46; 0.60 8.93 11.38; 2.18 7.27 11.99; 4.69 7.27 12.67; 3.11 8.93 13.27; 1.34 7.28 14.20; 4.77 8.89 14.82; 2.24 8.96 15.47; 3.81 7.29 16.14; 0.64 8.95 17.08; 2.12 7.29 17.59; 4.56 7.34 18.32; 2.68 9.09 18.81"}, "run_times": ["structure search with the learned potential PET-MAD and D3 (168 atoms): 244 s on 16 vCPUs (Intel Xeon).", "r²SCAN+rVV10 relaxation of the stack in our DFT code (168 atoms): 1,479 s on 32 vCPUs (AMD EPYC).", "r²SCAN+rVV10 gating of the stack with frozen ions in our DFT code (168 atoms): 917 s on 32 vCPUs (AMD EPYC).", "r²SCAN+rVV10 gating of the stack with relaxed ions in our DFT code (168 atoms): 5,648 s on 60 vCPUs (Intel Xeon).", "r²SCAN+rVV10 dielectric response of the bulk crystal in our DFT code (24 atoms): 160 s on 16 vCPUs (AMD EPYC)."]}